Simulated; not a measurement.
{"series": "XPS lines: Interstitial F at the interface, for amorphous HfO₂ between electrodes, by the electrode", "what_changes": "the electrode. The atom with the hole differs too, as each member says", "about": "These values are gathered from the members' own records, and the series may have further members that aren't given here. A pair of members is compared in the methods that have both. The methods disagree on it if two put it in opposite orders, each by more than any stated margin, and it's otherwise too close to tell if one is within that margin. Signs are counted likewise. A percentage is null where the mean size is within the margin. Agreement between methods doesn't show that they're right.", "quantities": [{"quantity": "the added atom's F 1s binding energy from the Fermi level, in eV", "methods_and_checks": ["XPS binding energies by ΔSCF in VASP 6.6.1, with plane waves to 420 eV and PAW potentials, in the meta-GGA r²SCAN, the meta-GGA LAK and the GGA PBEsol, each self-consistent. A binding energy is the total energy with one core electron taken from one atom, less the ground state's, with the atoms held. The valence electrons relax about the hole. The hole is spherical and has no spin, and the other core electrons are frozen, so there are no multiplets, spin–orbit splittings, satellites or widths. The structures were relaxed beforehand in our DFT code's r²SCAN. The runs have the one k-point (¼, ¼, 0), 0.2 eV of Gaussian smearing and no spin. The electron goes to the Fermi level, so the cell stays neutral. The hole's periodic images are removed by this study's own model of a Gaussian charge between grounded plates, with the oxide's calculated optical permittivity. The metal's electrons screen the hole, partly on its own atom, whose gain is counted in the bands within about 1 eV of the Fermi level. Holes are made only in the metal and within about 5.5 Å of it, since in so small a cell a further one and its images can pull the oxide's conduction band down to the Fermi level. The defect has the lowest form that a search found near its site, from starts that were built by rule or proposed by learned potentials. It's named as it was built, and its bonds show what it became. Only a few of the added and near atoms have a hole. Most near ones were picked for a bond to an added atom or for the largest change of their potential in our DFT code, so they aren't typical. The Fermi level sets its charge. Its own images are removed by that model too, with the static permittivity and a charge that is fitted to the far atoms' levels. Each binding energy is calculated as a difference from the same line in a gas, and put on an absolute scale by the measured F 1s at 694.23 eV in HF (as given in Huang, J. Chem. Theory Comput., 20, 7990, 2024). A shift uses no measured value. Against measurements, this study's HSE06 values (r²SCAN's at metals) were off on average by 0.32 eV (28.4%) in 55 shifts of atoms at interfaces or defects (with the right sign in 50 of the 51 of 0.3 eV or more), 0.33 eV (12.1%) in 16 shifts between layers (with the right sign in 16 of the 16 of 0.3 eV or more) and 0.42 eV (42% of a typical shift of 1 eV) in 38 lines counted from another element's or from a metal's Fermi level. Our marks are 25% with nine right signs in ten for each of the first two groups, and 0.5 eV for the third. By those, the first misses. Without GeO₂'s values, whose miss led us to change Ge's PAW file, the first group was 0.29 eV (26.6%) off, and the first misses. 49 more measured values have no calculated one. A measured peak's assignment to a bonding is itself often inferred, and some were measured on another shell, as Ga's and Ge's 3d. As a test of the frozen core, HSE06's shifts between gas molecules were set against all-electron ΔSCF in PySCF: F 1s was, on average over 9 shifts, 0.05 eV (3%) off, mostly too large. Each value is one atom's, in one small model, and atoms of one bonding differ by a few tenths of an eV in a glass. The core is frozen but for the hole."], "members": [{"member": "TiN(001) with 5.2 more O per nm²: interstitial F, 2.5 Å into the amorphous HfO₂ from the electrode's outer plane at interface 1: F302, added, with bonds to two Hf", "note": "With the defect, O192 lies 1.7 Å from its own site in the clean stack; 6 bonds beyond the defect's own atoms have formed or broken, so the changes include a rearrangement of the stack.", "r²SCAN": 685.26, "LAK": 685.41, "PBEsol": 685.16}, {"member": "TiN(001): interstitial F, 1.7 Å into the amorphous HfO₂ from the electrode's outer plane at interface 1: F290, added, with bonds to two Hf and one Ti", "note": "With the defect, O144 lies 1.6 Å from its own site in the clean stack; 15 bonds beyond the defect's own atoms have formed or broken, so the changes include a rearrangement of the stack.", "r²SCAN": 686.42, "LAK": 686.57, "PBEsol": 686.24}], "agreement": {"margin": 0.1, "all methods": {"on_each_member's_sign": {"agree": 2, "disagree": 0}, "on_each_pair's_order": {"agree": 1, "disagree": 0}}, "LAK against r²SCAN": {"on_each_member's_sign": {"agree": 2, "disagree": 0}, "on_each_pair's_order": {"agree": 1, "disagree": 0}, "mean_difference": 0.15, "mean_absolute_difference_as_percent_of_the_mean_size": 0.0, "mean_absolute_difference_in_changes_between_members_as_percent_of_their_mean_size": 0.0}, "PBEsol against r²SCAN": {"on_each_member's_sign": {"agree": 2, "disagree": 0}, "on_each_pair's_order": {"agree": 1, "disagree": 0}, "mean_difference": -0.14, "mean_absolute_difference_as_percent_of_the_mean_size": 0.0, "mean_absolute_difference_in_changes_between_members_as_percent_of_their_mean_size": 6.9}}}, {"quantity": "the change that the defect makes in an atom's Hf 4f binding energy, in eV", "methods_and_checks": ["XPS binding energies by ΔSCF in VASP 6.6.1, with plane waves to 420 eV and PAW potentials, in the meta-GGA r²SCAN, the meta-GGA LAK and the GGA PBEsol, each self-consistent. A binding energy is the total energy with one core electron taken from one atom, less the ground state's, with the atoms held. The valence electrons relax about the hole. The hole is spherical and has no spin, and the other core electrons are frozen, so there are no multiplets, spin–orbit splittings, satellites or widths. The structures were relaxed beforehand in our DFT code's r²SCAN. The runs have the one k-point (¼, ¼, 0), 0.2 eV of Gaussian smearing and no spin. The electron goes to the Fermi level, so the cell stays neutral. The hole's periodic images are removed by this study's own model of a Gaussian charge between grounded plates, with the oxide's calculated optical permittivity. The metal's electrons screen the hole, partly on its own atom, whose gain is counted in the bands within about 1 eV of the Fermi level. Holes are made only in the metal and within about 5.5 Å of it, since in so small a cell a further one and its images can pull the oxide's conduction band down to the Fermi level. The defect has the lowest form that a search found near its site, from starts that were built by rule or proposed by learned potentials. It's named as it was built, and its bonds show what it became. Only a few of the added and near atoms have a hole. Most near ones were picked for a bond to an added atom or for the largest change of their potential in our DFT code, so they aren't typical. The Fermi level sets its charge. Its own images are removed by that model too, with the static permittivity and a charge that is fitted to the far atoms' levels. Each binding energy is calculated as a difference from the same line in a gas. A shift uses no measured value. Against measurements, this study's HSE06 values (r²SCAN's at metals) were off on average by 0.32 eV (28.4%) in 55 shifts of atoms at interfaces or defects (with the right sign in 50 of the 51 of 0.3 eV or more), 0.33 eV (12.1%) in 16 shifts between layers (with the right sign in 16 of the 16 of 0.3 eV or more) and 0.42 eV (42% of a typical shift of 1 eV) in 38 lines counted from another element's or from a metal's Fermi level. Our marks are 25% with nine right signs in ten for each of the first two groups, and 0.5 eV for the third. By those, the first misses. Without GeO₂'s values, whose miss led us to change Ge's PAW file, the first group was 0.29 eV (26.6%) off, and the first misses. 49 more measured values have no calculated one. A measured peak's assignment to a bonding is itself often inferred, and some were measured on another shell, as Ga's and Ge's 3d. As a test of the frozen core, HSE06's shifts between gas molecules were set against all-electron ΔSCF in PySCF: Hf 4f was, on average over 3 shifts, 0.29 eV (21%) too large. Each value is one atom's, in one small model, and atoms of one bonding differ by a few tenths of an eV in a glass. The core is frozen but for the hole."], "members": [{"member": "TiN(001) with 5.2 more O per nm²: interstitial F, 2.5 Å into the amorphous HfO₂ from the electrode's outer plane at interface 1: Hf164, bonded to the added F, with bonds to five O and one F", "note": "With the defect, O192 lies 1.7 Å from its own site in the clean stack; 6 bonds beyond the defect's own atoms have formed or broken, so the changes include a rearrangement of the stack.", "r²SCAN": -0.24, "LAK": -0.23, "PBEsol": -0.24}, {"member": "TiN(001) with 5.2 more O per nm²: interstitial F, 2.5 Å into the amorphous HfO₂ from the electrode's outer plane at interface 1: Hf201, bonded to the added F, with bonds to six O and one F", "note": "With the defect, O192 lies 1.7 Å from its own site in the clean stack; 6 bonds beyond the defect's own atoms have formed or broken, so the changes include a rearrangement of the stack.", "r²SCAN": 0.01, "LAK": 0.02, "PBEsol": 0.0}, {"member": "TiN(001): interstitial F, 1.7 Å into the amorphous HfO₂ from the electrode's outer plane at interface 1: Hf266, bonded to the added F, with bonds to five O, one F and one N", "note": "With the defect, O144 lies 1.6 Å from its own site in the clean stack; 15 bonds beyond the defect's own atoms have formed or broken, so the changes include a rearrangement of the stack. In r²SCAN, LAK and PBEsol the hole on Hf266 with the defect takes much of an electron from the metal, so its line is a well-screened state's, up to about 1 eV under the poorly screened one. In r²SCAN, LAK and PBEsol the hole on Hf266 in the clean stack takes much of an electron from the metal, so its line is a well-screened state's, up to about 1 eV under the poorly screened one.", "r²SCAN": 1.25, "LAK": 1.24, "PBEsol": 1.22}], "agreement": {"margin": 0.1, "all methods": {"on_each_member's_sign": {"agree": 2, "disagree": 0, "too_close_to_tell": 1}, "on_each_pair's_order": {"agree": 3, "disagree": 0}}, "LAK against r²SCAN": {"on_each_member's_sign": {"agree": 2, "disagree": 0, "too_close_to_tell": 1}, "on_each_pair's_order": {"agree": 3, "disagree": 0}, "mean_difference": 0.00333, "mean_absolute_difference_as_percent_of_the_mean_size": 2.0, "mean_absolute_difference_in_changes_between_members_as_percent_of_their_mean_size": 1.3}, "PBEsol against r²SCAN": {"on_each_member's_sign": {"agree": 2, "disagree": 0, "too_close_to_tell": 1}, "on_each_pair's_order": {"agree": 3, "disagree": 0}, "mean_difference": -0.0133, "mean_absolute_difference_as_percent_of_the_mean_size": 2.7, "mean_absolute_difference_in_changes_between_members_as_percent_of_their_mean_size": 2.0}}}, {"quantity": "the change that the defect makes in an atom's O 1s binding energy, in eV", "methods_and_checks": ["XPS binding energies by ΔSCF in VASP 6.6.1, with plane waves to 420 eV and PAW potentials, in the meta-GGA r²SCAN, the meta-GGA LAK and the GGA PBEsol, each self-consistent. A binding energy is the total energy with one core electron taken from one atom, less the ground state's, with the atoms held. The valence electrons relax about the hole. The hole is spherical and has no spin, and the other core electrons are frozen, so there are no multiplets, spin–orbit splittings, satellites or widths. The structures were relaxed beforehand in our DFT code's r²SCAN. The runs have the one k-point (¼, ¼, 0), 0.2 eV of Gaussian smearing and no spin. The electron goes to the Fermi level, so the cell stays neutral. The hole's periodic images are removed by this study's own model of a Gaussian charge between grounded plates, with the oxide's calculated optical permittivity. The metal's electrons screen the hole, partly on its own atom, whose gain is counted in the bands within about 1 eV of the Fermi level. Holes are made only in the metal and within about 5.5 Å of it, since in so small a cell a further one and its images can pull the oxide's conduction band down to the Fermi level. The defect has the lowest form that a search found near its site, from starts that were built by rule or proposed by learned potentials. It's named as it was built, and its bonds show what it became. Only a few of the added and near atoms have a hole. Most near ones were picked for a bond to an added atom or for the largest change of their potential in our DFT code, so they aren't typical. The Fermi level sets its charge. Its own images are removed by that model too, with the static permittivity and a charge that is fitted to the far atoms' levels. Each binding energy is calculated as a difference from the same line in a gas, and put on an absolute scale by the measured O 1s at 539.9 eV in H₂O (as given in Huang, J. Chem. Theory Comput., 20, 7990, 2024). A shift uses no measured value. Against measurements, this study's HSE06 values (r²SCAN's at metals) were off on average by 0.32 eV (28.4%) in 55 shifts of atoms at interfaces or defects (with the right sign in 50 of the 51 of 0.3 eV or more), 0.33 eV (12.1%) in 16 shifts between layers (with the right sign in 16 of the 16 of 0.3 eV or more) and 0.42 eV (42% of a typical shift of 1 eV) in 38 lines counted from another element's or from a metal's Fermi level. Our marks are 25% with nine right signs in ten for each of the first two groups, and 0.5 eV for the third. By those, the first misses. Without GeO₂'s values, whose miss led us to change Ge's PAW file, the first group was 0.29 eV (26.6%) off, and the first misses. 49 more measured values have no calculated one. A measured peak's assignment to a bonding is itself often inferred, and some were measured on another shell, as Ga's and Ge's 3d. Of the shifts in the first two groups, O's 12 were 0.50 eV (32.1%) off. As a test of the frozen core, HSE06's shifts between gas molecules were set against all-electron ΔSCF in PySCF: O 1s was, on average over 15 shifts, 0.02 eV (1%) off. Each value is one atom's, in one small model, and atoms of one bonding differ by a few tenths of an eV in a glass. The core is frozen but for the hole."], "members": [{"member": "TiN(001) with 5.2 more O per nm²: interstitial F, 2.5 Å into the amorphous HfO₂ from the electrode's outer plane at interface 1: O192, 2.4 Å from the defect's centre, with bonds to two Ti and one Hf", "note": "With the defect, O192 lies 1.7 Å from its own site in the clean stack; 6 bonds beyond the defect's own atoms have formed or broken, so the changes include a rearrangement of the stack.", "r²SCAN": -0.74, "LAK": -0.81, "PBEsol": -0.64}, {"member": "TiN(001): interstitial F, 1.7 Å into the amorphous HfO₂ from the electrode's outer plane at interface 1: O144, 2.2 Å from the defect's centre, with bonds to three Hf", "note": "With the defect, O144 lies 1.6 Å from its own site in the clean stack; 15 bonds beyond the defect's own atoms have formed or broken, so the changes include a rearrangement of the stack.", "r²SCAN": -0.19, "LAK": -0.18, "PBEsol": -0.19}], "agreement": {"margin": 0.1, "all methods": {"on_each_member's_sign": {"agree": 2, "disagree": 0}, "on_each_pair's_order": {"agree": 1, "disagree": 0}}, "LAK against r²SCAN": {"on_each_member's_sign": {"agree": 2, "disagree": 0}, "on_each_pair's_order": {"agree": 1, "disagree": 0}, "mean_difference": -0.03, "mean_absolute_difference_as_percent_of_the_mean_size": 8.6, "mean_absolute_difference_in_changes_between_members_as_percent_of_their_mean_size": 14.5}, "PBEsol against r²SCAN": {"on_each_member's_sign": {"agree": 2, "disagree": 0}, "on_each_pair's_order": {"agree": 1, "disagree": 0}, "mean_difference": 0.05, "mean_absolute_difference_as_percent_of_the_mean_size": 10.8, "mean_absolute_difference_in_changes_between_members_as_percent_of_their_mean_size": 18.2}}}]}